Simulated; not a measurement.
{"formula": "Y2O2S", "space_group": "Immm", "property": "refractive index and optical absorption", "method": {"name": "r²SCAN by independent particles, moved to HSE06's gap, without excitons, local fields, phonons or spin–orbit coupling", "program": "dft", "known_error": "In our tests on 54 crystals with direct gaps over 1.2 eV, it missed the refractive index measured below the gap by 3% on average, while Abbe numbers were about a quarter too high, and absorption near the edge was often only half the measured."}, "notes": ["Coordinates of k are in the reciprocal axes of the conventional cell.", "The remaining notes are on the crystal's structure and ground state.", "The gap in r²SCAN is typically 20 to 30% too narrow, by our tests."], "values": {"refractive_index_at_long_wavelengths": 2.02, "electronic_permittivity": 4.08, "refractive_index_at_589_nm": 2.08, "refractive_index_at_589_nm_by_polarisation": {"along a": 2.17, "along b": 1.96, "along c": 2.09}, "birefringence_at_long_wavelengths": 0.187, "birefringence_at_589_nm": 0.217, "abbe_number": 26, "onset_of_direct_absorption_at_1_per_μm_eV": 4.79, "onset_above_band_gap_eV": 0.66, "onset_of_direct_absorption_at_10_per_μm_eV": 5.08, "direct_absorption_at_589_nm_per_μm": 0, "efficiency_of_an_ideal_solar_cell_0.5_μm_thick_by_direct_absorption_percent": 0.0}, "measured": ["Measured on Y2O2S (P-3m1): refractive index 2.15.", "Measured on Y2O2S (P-3m1): refractive index 2.16."], "structure": {"cell": {"a": 3.758, "b": 4.185, "c": 12.306}, "sites": [["Y", "4i", 0, 0, 0.165], ["O", "4j", 0.5, 0, 0.2703], ["S", "2b", 0, 0.5, 0.5]], "relaxed_in": "r²SCAN", "starting_structure": "a calculated one from the Alexandria database"}, "ground_state": {"method": "r²SCAN", "program": "dft", "energy_above_hull_meV_per_atom": 79, "magnetic_order": "none"}, "notes_on_the_results": {"notes": ["Every transition is moved up by 0.64 eV, which makes the least direct gap 4.48 eV, as in HSE06. The band gap in HSE06 is 4.13 eV, and without phonons nothing is absorbed between the two.", "The transition across r²SCAN's least direct gap, at the zone-boundary point k = (0, 0, 1), is weak: its Kane energy 2|p|²/m is 0.33 eV, as a mean over polarisations (0.00 along a, 1.0 along b and 0.00 along c). The first transition at that point whose mean Kane energy is 1 eV or more lies 0.31 eV higher.", "Direct absorption that is under 1 per μm, but can still matter in a thick piece, begins at the least direct gap of 4.48 eV.", "Some polarisation reaches 1 per μm at 4.59 eV, and at 5.46 eV all of them do, a spread of 0.87 eV. By axis, it is first reached at 4.78 eV along a, 4.59 eV along b and 5.46 eV along c.", "Up to 11 eV, the mean ε₂, smoothed by 0.1 eV, has peaks of 3.3 at 5.3 eV, 4.9 at 7.2 eV, 4.8 at 7.9 eV and 6.6 at 9.3 eV.", "The onsets share the error of HSE06's gap. In our tests on crystals other than halides to which it gave 4 to 6 eV, HSE06 missed 14 measured band gaps by 0.4 eV on average, nearly always too narrow, and 28 edges of absorption by as much, either way.", "The remaining notes are on the crystal's structure and ground state.", "The crystal lies 79 meV per atom above another structure of this formula, one from the Materials Project in space group P-3m1."]}, "run_times": {"this_property": ["HSE06 single point with band energies (5 atoms, 64 k-points, bands at 4 k-points): 7 s on 16 vCPUs (AMD EPYC).", "r²SCAN single point with independent-particle optics (5 atoms, 200 k-points, 100-point k-mesh for the optics, 50 bands, k·p interpolation between the k-points): 26 s on 4 vCPUs (AMD EPYC).", "r²SCAN single point with independent-particle optics (5 atoms, 200 k-points, 1 k-point for the optics, 21 empty bands): 6 s on 4 vCPUs (AMD EPYC).", "Together these used 4.0 vCPU-minutes."]}}